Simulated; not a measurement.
{"formula": "YNbO4", "space_group": "I4_1/a", "property": "elastic stiffness", "method": {"name": "r²SCAN, from the stresses under strains of about 1% with the atoms relaxed, at 0 K", "program": "dft", "known_error": "In our tests of r²SCAN on semiconductors and insulators without moments, the bulk modulus was typically 6% from the measured one (167 crystals), and the shear modulus 4%, mostly too high (57)."}, "notes": ["The constants are the independent ones, in Voigt's notation, with x along a and y in the plane of a and b.", "The remaining notes are on the crystal's structure and ground state.", "A measured crystal that otherwise matches it is reported with a distortion to a lower symmetry, which the calculated one lacks.", "In a wide-gap oxide of Ti, V, Nb, Ta, Mo or W, the gap in r²SCAN is typically 0 to 15% below the measured edge of absorption, by our tests."], "structure": {"origin_choice": 2, "cell": {"a": 5.198, "c": 10.983}, "sites": [["Y", "4a", 0, 0.25, 0.125], ["Nb", "4b", 0, 0.25, 0.625], ["O", "16f", 0.1774, 0, 0.2853]], "relaxed_in": "r²SCAN", "starting_structure": "a calculated one from the Materials Project"}, "values": {"bulk_modulus_GPa": null, "shear_modulus_GPa": null, "young_modulus_GPa": null, "poisson_ratio": null, "elastically_stable": false, "elastic_constants_GPa": {"C11": 262, "C12": 129, "C13": 71.3, "C33": 219, "C44": 38.4, "C66": 6.1, "C16": 52.5}, "density_g_per_cm3": 5.5}, "measured": ["Measured: density 5.7 g/cm³ (fergusonite, tetragonal, natural mineral)."], "ground_state": {"method": "r²SCAN", "program": "dft", "energy_above_hull_meV_per_atom": 0, "magnetic_order": "none"}, "notes_on_the_results": {"notes": ["The crystal is mechanically unstable, and has no moduli: a strain in the proportions ε₁ = −0.3, ε₂ = 0.3, ε₆ = 1 lowers its energy."]}, "run_times": {"this_property": ["r²SCAN relaxation in a fixed cell for the elastic constants, 4 runs (12 atoms, 128 k-points): from 12 s (6 steps) to 33 s (7 steps) on 16 vCPUs (AMD EPYC), summing to 80 s.", "r²SCAN relaxation in a fixed cell for the elastic constants (12 atoms, 128 k-points, 2 steps): 7 s on 4 vCPUs (AMD EPYC).", "Together these used 22 vCPU-minutes."]}}